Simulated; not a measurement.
{"formula": "TiVMnCo", "space_group": "P4mm", "property": "orbital make-up of the electronic states", "method": {"name": "r²SCAN, with Löwdin's projections of the states", "program": "our DFT code", "known_error": "In our tests on 61 crystals, our DFT code and VASP agreed within 0.05 eV on a centre and 1 point on a share nine times in ten, but another choice of orbitals often changes a share by 10 to 60% of itself, and typically moves a centre by 0.1 eV, or by 0.3 for an early metal's d and 0.7 for a metal's p."}, "notes": ["Our DFT code projects the states on free atoms' orbitals, made orthogonal by Löwdin's method, and our own script averages over energy, so counts and shares are approximate.", "A shell's centre is the mean energy of the middle 80% of its filled states, over all its element's atoms, and its marks are the means around their 10% and 90% points. Its count includes its share of the bonds, so a formally empty shell has one too.", "Energies are from the Fermi level, and states are counted down to −12 eV, or −17 for Ti 3d and V 3d. A shell may have gaps between its marks, so its centre is a mean and needn't be a level. Weight in a distant band can pull a mark far out, and the centre too.", "Densities of states are of both spins, and are converged to about 5%, except beside narrow peaks and in dips. Those at the Fermi level are averaged over about 0.1 eV, so beside a steep edge they take in its tail.", "The rest of the states lies in shells that aren't named, such as most elements' outer s, or in no orbital, as between the atoms. Most metals' empty p shells aren't projected on, so their neighbours' counts and shares take in part of that weight.", "The remaining notes are on the crystal's structure and ground state.", "r²SCAN puts the magnetic metals Cr, Fe and Co too low in energy beside many of their compounds, so one that has been made can seem unstable, most of all where that element is among its competing phases.", "r²SCAN can give a metal moments that are too large, or that the real one lacks, and can choose the wrong order."], "values": {"filled_shells": {"Ti 3d": {"electrons_per_atom": 3.0, "centre_eV": -2.19, "lower_mark_eV": -4.0, "upper_mark_eV": -0.7}, "V 3d": {"electrons_per_atom": 3.9, "centre_eV": -2.25, "lower_mark_eV": -4.0, "upper_mark_eV": -0.6}, "Mn 3d": {"electrons_per_atom": 6.0, "centre_eV": -1.89, "lower_mark_eV": -3.4, "upper_mark_eV": -0.8}, "Co 3d": {"electrons_per_atom": 7.8, "centre_eV": -2.51, "lower_mark_eV": -4.0, "upper_mark_eV": -1.2}}, "states_at_the_fermi_level_per_eV_per_atom": 0.77, "mean_states_per_eV_per_atom_in_ranges_from_the_fermi_level": {"−1.5 to 0 eV": 1.07, "−0.3 to 0 eV": 0.63, "0 to 0.3 eV": 0.7, "0 to 1.5 eV": 1.19}, "shares_at_the_fermi_level_percent": {"V 3d": 41, "Ti 3d": 19, "Co 3d": 14, "Mn 3d": 12, "the rest": 14}, "states_at_the_fermi_level_per_eV_per_atom_of_its_element": {"Ti 3d": 0.59, "V 3d": 1.25, "Mn 3d": 0.38, "Co 3d": 0.43}}, "structure": {"cell": {"a": 2.925, "c": 5.809}, "sites": [["Ti", "1a", 0, 0, 0], ["V", "1a", 0, 0, 0.4907], ["Mn", "1b", 0.5, 0.5, 0.2612], ["Co", "1b", 0.5, 0.5, 0.7416]], "relaxed_in": "r²SCAN", "starting_structure": "a calculated one from the Alexandria database"}, "ground_state": {"method": "r²SCAN", "program": "our DFT code", "energy_above_hull_meV_per_atom": 112, "magnetic_order": "ferrimagnetic"}, "notes_on_the_results": {"notes": ["Within 1.5 eV of the Fermi level the density of states, per eV and atom and averaged over about 0.1 eV, is highest (2.42) at +1.30 eV. Within 1.5 eV of the Fermi level it is lowest (0.40) at +0.50 eV."]}, "run_times": {"this_property": ["Our DFT code, r²SCAN single point with density of states (4 atoms, 864 k-points, 5,808-point k-mesh for the density of states, spin-polarised): 72 s on 4 vCPUs (AMD EPYC)."]}}